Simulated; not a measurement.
{"formula": "CaAu10Al2", "space_group": "Fmmm", "property": "orbital make-up of the electronic states", "method": {"name": "r²SCAN, with Löwdin's projections of the states", "program": "our DFT code", "known_error": "In our tests on 61 crystals, our DFT code and VASP agreed within 0.05 eV on a centre and 1 point on a share nine times in ten, but another choice of orbitals often changes a share by 10 to 60% of itself, and typically moves a centre by 0.1 eV, or by 0.3 for an early metal's d and 0.7 for a metal's p."}, "notes": ["Our DFT code projects the states on free atoms' orbitals, made orthogonal by Löwdin's method, and our own script averages over energy, so counts and shares are approximate.", "A shell's centre is the mean energy of the middle 80% of its filled states, over all its element's atoms, and its marks are the means around their 10% and 90% points. Its count includes its share of the bonds, so a formally empty shell has one too.", "Energies are from the Fermi level, and states are counted down to −12 eV, or −17 for Al 3p. A shell may have gaps between its marks, so its centre is a mean and needn't be a level. Weight in a distant band can pull a mark far out, and the centre too.", "Densities of states are of both spins, and are converged to about 5%, except beside narrow peaks and in dips. Those at the Fermi level are averaged over about 0.1 eV, so beside a steep edge they take in its tail.", "The empty d shell of Ca is projected on for the shares, and not for the counts.", "The d shell of Ca is wide enough to take in part of the neighbours' states, so its weight at the Fermi level can be too high.", "These states are calculated without spin–orbit coupling, which would split Au 5d."], "caution": "Some of these results are doubtful; see the notes after them.", "structure": {"cell": {"a": 5.581, "b": 12.331, "c": 14.196}, "sites": [["Ca", "4a", 0, 0, 0], ["Au", "8e", 0.25, 0.25, 0], ["Au", "16m", 0, 0.1147, 0.3735], ["Au", "16m", 0, 0.154, 0.1644], ["Al", "8d", 0.25, 0, 0.25]], "relaxed_in": "r²SCAN", "starting_structure": "a calculated one from the Alexandria database"}, "values": {"filled_shells": {"Au 5d": {"electrons_per_atom": 9.7, "centre_eV": -4.75, "lower_mark_eV": -6.5, "upper_mark_eV": -2.9}, "Al 3p": {"electrons_per_atom": 2.6, "centre_eV": -4.68, "lower_mark_eV": -8.2, "upper_mark_eV": -0.9}}, "states_at_the_fermi_level_per_eV_per_atom": 0.28, "mean_states_per_eV_per_atom_in_ranges_from_the_fermi_level": {"−1.5 to 0 eV": 0.27, "−0.3 to 0 eV": 0.23, "0 to 0.3 eV": 0.31, "0 to 1.5 eV": 0.31}, "shares_at_the_fermi_level_percent": {"Au 5d": 20, "Al 3p": 16, "Ca 3d": 6, "the rest": 58}, "states_at_the_fermi_level_per_eV_per_atom_of_its_element": {"Ca 3d": 0.2, "Au 5d": 0.073, "Al 3p": 0.29}}, "ground_state": {"method": "r²SCAN", "program": "our DFT code", "energy_above_hull_meV_per_atom": 11, "magnetic_order": "none"}, "notes_on_the_results": {"notes": ["Within 1.5 eV of the Fermi level the density of states, per eV and atom and averaged over about 0.1 eV, is highest (0.35) at +0.90 eV. Within 1.5 eV of the Fermi level it is lowest (0.20) at −0.30 eV.", "The rest of the states lies in shells that aren't named, such as most elements' outer s, or in no orbital, as between the atoms. At the Fermi level it is so large that the named shells are a poor description. Most metals' empty p shells aren't projected on, so their neighbours' counts and shares take in part of that weight."]}, "run_times": {"this_property": ["Our DFT code, r²SCAN single point with density of states, 2 runs (13 atoms, 8×8×8 k-mesh, 14×14×14 k-mesh for the density of states): 68 to 72 s each on 16 vCPUs (AMD EPYC).", "Of these, the runs added for the analysis of the shells (methods run: r²SCAN) used 18 vCPU-minutes.", "Of these, the runs added for the analysis of the Fermi level (methods run: r²SCAN) used 19 vCPU-minutes.", "A calculation may also rest on runs that weren't added for it."]}}